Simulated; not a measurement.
{"formula": "MgPd4Ag", "space_group": "Cmmm", "property": "electric field gradients and quadrupole couplings", "method": {"name": "r²SCAN", "program": "our DFT code", "known_error": "In our tests on 74 crystals, 83 quadrupole couplings of various elements lay typically 10% from the measured ones, and within 25% four times in five, though small ones can be far off."}, "notes": ["The gradients are for atoms at rest. Vzz is the tensor's principal value of largest size. A coupling is the size of eQVzz/h, for the isotope's tabulated quadrupole moment Q (Stone, IAEA, INDC(NDS)-0833, 2021). A site's number counts its element's sites in the structure's order."], "caution": "Some of these results are doubtful; see the notes after them.", "structure": {"cell": {"a": 3.988, "b": 11.664, "c": 3.982}, "sites": [["Mg", "2a", 0, 0, 0], ["Pd", "4i", 0, 0.3334, 0], ["Pd", "4j", 0, 0.1668, 0.5], ["Ag", "2c", 0.5, 0, 0.5]], "relaxed_in": "r²SCAN", "starting_structure": "a calculated one from the Alexandria database"}, "values": {"sites": {"Mg": {"Vzz_1e21_V_per_m2": -0.41, "asymmetry": 0.26, "Vzz_axis": "along b", "isotope": "25Mg", "quadrupole_coupling_size_MHz": 1.95, "highest_NQR_line_MHz": 0.577}, "Pd1": {"Vzz_1e21_V_per_m2": -1.76, "asymmetry": 0.11, "isotope": "105Pd", "quadrupole_coupling_size_MHz": 28.1, "highest_NQR_line_MHz": 8.41}, "Pd2": {"Vzz_1e21_V_per_m2": -1.87, "asymmetry": 0.15, "isotope": "105Pd", "quadrupole_coupling_size_MHz": 29.8, "highest_NQR_line_MHz": 8.9}, "Ag": {"Vzz_1e21_V_per_m2": -5.37, "asymmetry": 0.1}}}, "ground_state": {"method": "r²SCAN", "program": "our DFT code", "energy_above_hull_meV_per_atom": 30, "magnetic_order": "none"}, "notes_on_the_results": {"notes": ["The gradient at Pd1 and Pd2 is what is left of large parts that cancel. In our repeats of gradients over 0.3 × 10²¹ V/m² that passed our other checks, our DFT code's and VASP's sizes differed by over a quarter at 3 of 36 sites of Pd and 12 of 55 of Pt.", "At Pd1, Pd2 and Ag, a coarser mesh of k-points may change the gradient by up to a quarter, or by 0.04 × 10²¹ V/m² where it is small."]}, "run_times": {"this_property": ["Our DFT code, r²SCAN single point with electric field gradients (6 atoms, 4,200 k-points): 17 s on 16 vCPUs (AMD EPYC).", "Our DFT code, r²SCAN single point with electric field gradients (6 atoms, 2,112 k-points): 27 s on 4 vCPUs (AMD EPYC).", "Together these used 6.3 vCPU-minutes."]}}